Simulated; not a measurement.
{"formula": "PtGeSe", "space_group": "Pca2_1", "property": "band gap", "method": {"name": "HSE06, without phonons or spin–orbit coupling, but for the values that name the coupling", "program": "dft", "known_error": "In our tests on nine compounds of Pd, Pt or Ir without moments, none an oxide, fluoride or chloride, HSE06 missed the measured gap by 0.3 eV on average, either way."}, "notes": ["HSE06's band edges were sought on its k-mesh, at points where the ground state's bands lie at or near their edges, and where its own levels pointed to a narrower gap. So a place that symmetry doesn't fix is usually taken from those bands, and is only rough.", "The change that spin–orbit coupling makes to the gap is from HSE06 made self-consistent with it.", "Coordinates of k are in the reciprocal axes of the conventional cell."], "structure": {"cell": {"a": 6.054, "b": 6.111, "c": 6.025}, "sites": [["Pt", "4a", -0.0095, 0.2605, 0], ["Ge", "4a", 0.1177, 0.6253, 0.1212], ["Se", "4a", 0.1166, 0.1368, 0.3886]], "relaxed_in": "r²SCAN", "starting_structure": "a measured one from the Crystallography Open Database"}, "values": {"band_gap_eV": 0.86, "gap_type": "indirect", "valence_top_at": "near k = (0.38, 0.36, 0)", "conduction_bottom_at": "near k = (0.41, 0.49, 0.39)", "least_direct_gap_eV": 1.48, "least_direct_gap_at": "near k = (0.38, 0.5, 0.4)", "band_gap_with_spin_orbit_eV": 0.86, "least_direct_gap_with_spin_orbit_eV": 1.41}, "ground_state": {"method": "r²SCAN", "program": "dft", "energy_above_hull_meV_per_atom": 0, "band_gap_eV": 0.61, "band_gap_with_spin_orbit_eV": 0.6, "magnetic_order": "none"}, "run_times": {"this_property": ["HSE06 single point with band energies, 2 runs (12 atoms): 28 s (3×3×3 k-mesh, bands at 3 k-points) and 1.9 min (5×5×5 k-mesh, bands at 6 k-points) on 16 vCPUs (AMD EPYC).", "HSE06 single point (12 atoms, 5×5×5 k-mesh): 2.1 min on 16 vCPUs (AMD EPYC).", "HSE06+SOC single point with band energies (12 atoms, 3×3×3 k-mesh, bands at 3 k-points): 3.3 min on 32 vCPUs (AMD EPYC).", "Together these used 2.9 vCPU-hours."]}}